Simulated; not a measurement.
{"film": "amorphous In–Ga oxide (In:Ga = 1:2)", "defect": "one H in an oxygen vacancy", "method": "Plane-wave PAW DFT in VASP 6.6.1, with the potentials In_d, Ga_d_GW, Zn, O and H, at 450 eV, in a periodic amorphous cell of about 72 metal atoms, made self-consistent at the one k-point (¼, ¼, ¼). Each run begins with a rough one in PBEsol, which in a charged cell gives a BRMIX warning, as it starts from neutral atoms. Every run is a single point at a structure that r²SCAN relaxed in our DFT code, in a cell that a learned potential had quenched. A defect's structure is a minimum from a search about one site. It needn't be the lowest there, nor its charge the stable one. The cell has one defect for about 100 O, and a uniform background cancels any charge. Its O are matched to the perfect film's by the least movement, which also names any vacant site, and a distance from the defect is from the nearest of that site and its H. r²SCAN and LAK are meta-GGAs, and HSE06 is a screened hybrid. A quadrupole coupling, as NMR sees it, is C_Q = eQV_zz/h, where V_zz is the largest principal value in size of the electric field gradient at the nucleus, with the atoms at rest and no spin. η is that tensor's asymmetry, from 0 to 1, and near 1 the sign of C_Q means little. Q is 2.85783 for ²H, −25.58 for ¹⁷O, 772 for ¹¹⁵In, 107 for ⁷¹Ga and 122 for ⁶⁷Zn, in mb (Pyykkö, Mol. Phys. 116, 1328, 2018), the last good to 8%. The cores are frozen, so their polarisation is left out. The atoms described are any H, any hydroxyl's O, the nearest metal to any H on metal and, where electrons are trapped, the nearby metal or pair of metals whose spheres gain most s electrons in r²SCAN. Beside an H, those must also match the metals that hold the electrons in our DFT code. If that leaves no O or no metal, the most changed one is added, which is that within 4 Å whose 1s level the defect moves most, up or down. In, Ga and Zn count as bonded to O within 2.65, 2.35 and 2.5 Å, and to H within 2.45, 2.2 and 2.25, and H to O within 1.3.", "film's_making": "The film is modelled by 8 cubic, periodic and stoichiometric cells of 180 atoms, with no surface and no hydrogen of their own. A learned potential cooled each from a melt, at 10 K/ps from 1,900 to 700 K, at no pressure. r²SCAN relaxed the cells to zero pressure, though a cube keeps a shear stress of about 1 GPa, and aged them: it put a vacancy (neutral, and +2) or a proton at each O, or a hydride beside each metal atom, relaxed, undid that and relaxed again, and kept any form that was over 0.04 eV lower with no O–O or metal–metal bond. A wider search can still find lower ones. A sputtered or ALD film isn't made so, and its structure may differ.", "known_errors": "Against PySCF's r²SCAN with all electrons in 11 small molecules, the gradients at In, Ga and Zn were on average 10 to 12% too small with the usual potentials, and 2 to 4% with semicore ones, which free the next s and p shells. With either they were about 4% too small at O, and 3% too large at H. In four cells of amorphous InGaZnO₄, semicore potentials raised In's by 10%, Ga's by 9% and Zn's by 4%. No value here is corrected for that. In five defects' cells with the usual potentials, a cutoff of 600 eV or four k-points moved an element's in r²SCAN by under 1% on average. No larger cell was tried, and no second code has repeated a film.", "lab_check": "Against seven measured couplings of Zn, Ga and O in crystalline oxides and hydroxides, r²SCAN's median miss was 20%, which misses our bar of 15%, LAK's 20% and HSE06's 18%. r²SCAN's were 20 to 26% too small at three Ga, 43% at the one Zn, and up to 17% too large at three O. With semicore potentials, which we tried afterwards, its median miss was 18%. We found none at In or H, or in a film.", "series": "Quadrupole couplings: single H atoms in oxygen vacancies in amorphous In–Ga oxide (In:Ga = 1:2)", "cell": {"name": "cell 2, site 159", "atoms_with_no_defect": "In24 Ga48 O108", "side_Å": 13.1, "film's_density_g/cm³": 5.82}, "charge": "−1", "hydrogen_is": "H on metal", "metals_about_the_vacant_site_in_the_perfect_film": "In4", "atoms_within_4_Å_of_the_defect_or_described_below,_by_their_numbers_in_this_cell,_xyz_in_Å": "the vacant site: 0.50 0.85 -0.20; H 179: 0.00 0.00 0.00; In 6: -0.60 -1.49 0.74; In 17: 1.94 1.36 -1.56; In 22: -1.03 0.79 -1.65; In 20: 0.61 2.93 0.46; O 79: -1.29 2.11 -0.04; O 104: 0.06 -1.11 -2.40; O 146: -2.21 -0.92 -1.19; O 142: 1.49 -2.18 0.65; O 133: -0.43 -0.62 2.69; O 138: 2.69 0.39 1.48; O 75: 0.31 1.61 -3.06; O 82: 3.20 -0.57 -1.30; Ga 43: 3.01 -1.15 0.48; O 110: -2.76 -1.33 1.53; In 15: 1.52 -0.13 3.17; O 84: -0.79 -3.43 -0.01; O 96: 3.59 2.48 -0.81; O 100: 2.19 3.42 1.70; Ga 29: -1.42 -2.16 -2.57; Ga 26: -2.32 2.61 1.36; O 105: -0.77 3.21 2.37; Ga 34: -2.18 -0.23 3.15; Ga 42: -3.70 -1.03 -0.02; In 23: 3.91 2.11 1.18; O 167: 0.08 4.77 -0.58; Ga 25: 1.14 -3.82 -0.19", "about_this_form": ["A wider search in r²SCAN has since found a lower form at this site and charge.", "Its H is bonded as at charge +1, and metals nearby trap the two further electrons. Except in Ga-rich films with no In, such forms nearly always lie over their site's form at +1 in HSE06, even with the Fermi level at the conduction edge."], "nuclei": [{"nucleus": "²H of atom 179", "is": "an H on metal", "neighbours_(and_how_many_O_each_metal_has)": "In at 1.77 Å (5 O), In at 2.10 Å (5 O); nearest O at 2.48 and 2.65 Å", "C_Q_MHz": {"r²SCAN": 0.055, "LAK": 0.057, "HSE06": 0.056}, "η": {"r²SCAN": 0.41, "LAK": 0.41, "HSE06": 0.41}}, {"nucleus": "¹⁷O of atom 146", "is": "the most changed O within 4 Å", "neighbours_(and_how_many_O_each_metal_has)": "Ga at 1.89 Å (4 O), Ga at 2.02 Å (5 O), In at 2.14 Å (5 O), In at 2.57 Å (5 O), In at 2.60 Å (6 O)", "from_the_defect_Å": 2.68, "in_the_perfect_film": "Ga at 1.92 Å (4 O), In at 2.11 Å (5 O), In at 2.14 Å (6 O), Ga at 2.23 Å (6 O)", "moved_from_there_Å": 0.47, "in_the_perfect_film_in_r²SCAN": {"C_Q_MHz": 1.47, "η": 0.58}, "C_Q_MHz": {"r²SCAN": 2.73, "LAK": 2.59, "HSE06": 2.78}, "η": {"r²SCAN": 0.4, "LAK": 0.46, "HSE06": 0.37}}, {"nucleus": "¹¹⁵In of atom 6", "is": "the nearest metal to an H on metal", "neighbours": "O at 2.08, 2.14, 2.20, 2.30 and 2.57 Å; H at 1.77 Å; nearest metal Ga at 3.05 Å", "from_the_defect_Å": 1.77, "in_the_perfect_film": "O at 2.09, 2.10, 2.14, 2.23, 2.29 and 2.62 Å; nearest metal Ga at 3.12 Å", "moved_from_there_Å": 0.48, "in_the_perfect_film_in_r²SCAN": {"C_Q_MHz": 247, "η": 0.39}, "C_Q_MHz": {"r²SCAN": -303, "LAK": -301, "HSE06": -316}, "η": {"r²SCAN": 0.57, "LAK": 0.57, "HSE06": 0.57}}, {"nucleus": "¹¹⁵In of atom 17", "is": "a metal with a share of the trapped electrons", "neighbours": "O at 2.13, 2.23, 2.32 and 2.64 Å; nearest metal In at 2.88 Å", "from_the_defect_Å": 2.04, "in_the_perfect_film": "O at 2.11, 2.14, 2.15, 2.21, 2.33 and 2.38 Å; nearest metal In at 3.10 Å", "moved_from_there_Å": 0.8, "s_electrons_gained_in_r²SCAN": 0.21, "in_the_perfect_film_in_r²SCAN": {"C_Q_MHz": 166, "η": 0.99}, "C_Q_MHz": {"r²SCAN": 269, "LAK": 270, "HSE06": 280}, "η": {"r²SCAN": 0.94, "LAK": 0.85, "HSE06": 0.91}}, {"nucleus": "¹¹⁵In of atom 20", "is": "a metal with a share of the trapped electrons", "neighbours": "O at 2.07, 2.13, 2.18 and 2.37 Å; nearest metal In at 2.88 Å", "from_the_defect_Å": 2.19, "in_the_perfect_film": "O at 2.01, 2.09, 2.20, 2.23 and 2.26 Å; nearest metal Ga at 3.04 Å", "moved_from_there_Å": 0.19, "s_electrons_gained_in_r²SCAN": 0.08, "in_the_perfect_film_in_r²SCAN": {"C_Q_MHz": -410, "η": 0.43}, "C_Q_MHz": {"r²SCAN": -251, "LAK": 249, "HSE06": -263}, "η": {"r²SCAN": 0.95, "LAK": 0.93, "HSE06": 0.99}}], "other_atoms_within_4_Å": {"columns": "the atom (and its neighbours), its distance from the defect in Å, C_Q in MHz in the perfect film in r²SCAN, the same here in r²SCAN, LAK and HSE06, and η here in r²SCAN", "rows": ["In 22 (5 O and 1 H, was 5 O) 2.10 117 -112 -111 -117 0.68", "O 79 (In2Ga) 2.19 4.35 5.33 4.88 5.56 0.54", "O 104 (In2Ga) 2.65 4.83 4.81 4.51 5.04 0.47", "O 142 (InGa2) 2.72 5.14 -4.42 -4.21 -4.56 0.96", "O 133 (In2Ga) 2.79 5.12 4.63 4.21 4.95 0.80", "O 138 (In2Ga) 2.80 6.37 5.52 5.15 5.79 0.10", "O 75 (In2Ga) 2.96 4.30 4.06 3.80 4.20 0.82", "O 82 (InGa2) 3.24 5.37 5.20 4.88 5.41 0.10", "Ga 43 (4 O) 3.26 9.6 7.5 7.5 7.7 0.31", "O 110 (In2Ga2) 3.42 -3.43 3.12 2.91 3.32 0.81", "In 15 (5 O) 3.52 125 73 69 76 0.78", "O 84 (In2Ga, was In2Ga2) 3.52 1.89 5.01 4.61 5.27 0.46", "O 96 (In2Ga) 3.55 4.67 3.33 -3.01 3.51 0.96", "O 100 (In2Ga) 3.61 5.93 5.88 5.43 6.09 0.80", "Ga 29 (5 O, was 6 O) 3.64 26.2 -29.6 -29.9 -30.9 0.62", "Ga 26 (4 O) 3.67 23.8 21.0 21.1 21.9 0.19", "O 105 (In2Ga2) 3.71 2.18 3.08 2.93 3.17 0.30", "Ga 34 (5 O) 3.83 -6.1 -8.7 -8.8 -9.1 0.95", "Ga 42 (4 O) 3.84 20.3 18.1 18.3 18.7 0.60", "In 23 (5 O) 3.89 -194 -137 -135 -142 0.56", "O 167 (InGa2) 3.96 6.43 5.91 5.42 6.17 0.49", "Ga 25 (5 O) 3.99 -15.5 -14.6 -14.8 -15.2 0.23"]}, "run_times": ["r²SCAN ground state, with core levels and field gradients, in VASP, 2 runs (180 atoms): 780 to 854 s each on 16 vCPUs (AMD EPYC).", "LAK ground state, with core levels and field gradients, in VASP (180 atoms): 1,411 s on 16 vCPUs (Intel Xeon).", "HSE06 ground state, with core levels and field gradients, in VASP (180 atoms): 3,354 s on 16 vCPUs (AMD EPYC)."]}